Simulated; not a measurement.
{"formula": "Sr2PbF8", "space_group": "Cm", "property": "electric field gradients and quadrupole couplings", "method": {"name": "r²SCAN", "program": "dft", "known_error": "In our tests on 74 crystals, 83 quadrupole couplings of various elements lay typically 10% from the measured ones, and within 25% four times in five, though small ones can be far off."}, "notes": ["The gradients are for atoms at rest. Vzz is the tensor's principal value of largest size. A coupling is the size of eQVzz/h, for the isotope's tabulated quadrupole moment Q (Stone, IAEA, INDC(NDS)-0833, 2021). A site's number counts its element's sites in the structure's order.", "Spin–orbit coupling is left out, which can move the gradients at and beside Pb. In our tests it moved some heavy elements' by next to nothing, and Bi's in Bi₂Se₃ by over half.", "We haven't compared a gradient at Pb with measurement, so the known error doesn't cover it.", "The remaining notes are on the crystal's structure and ground state.", "The gap of a halide in r²SCAN is typically 25 to 35% too narrow, by our tests."], "values": {"sites": {"Sr": {"Vzz_1e21_V_per_m2": -6.85, "asymmetry": 0.36, "Vzz_axis": "at 30° to its shortest bond (to F)", "isotope": "87Sr", "quadrupole_coupling_size_MHz": 50.5, "highest_NQR_line_MHz": 8.32}, "Pb": {"Vzz_1e21_V_per_m2": 23.5, "asymmetry": 0.17}, "F1": {"Vzz_1e21_V_per_m2": 10.5, "asymmetry": 0.38}, "F2": {"Vzz_1e21_V_per_m2": 11.4, "asymmetry": 0.25}, "F3": {"Vzz_1e21_V_per_m2": 2.39, "asymmetry": 0.7}, "F4": {"Vzz_1e21_V_per_m2": 12.7, "asymmetry": 0.21}, "F5": {"Vzz_1e21_V_per_m2": 14.2, "asymmetry": 0.25}}}, "structure": {"cell": {"a": 6.459, "b": 14.008, "c": 4.12, "beta": 126.39}, "sites": [["Sr", "4b", 0, 0.1742, 0], ["Pb", "2a", 0.4904, 0, 0.0639], ["F", "2a", 0.1755, 0, 0.1125], ["F", "2a", 0.6464, 0, 0.6988], ["F", "4b", 0.0066, 0.2773, 0.497], ["F", "4b", 0.2782, 0.396, 0.3069], ["F", "4b", 0.2788, 0.1202, 0.7493]], "relaxed_in": "r²SCAN", "starting_structure": "a calculated one from the Alexandria database"}, "ground_state": {"method": "r²SCAN", "program": "dft", "energy_above_hull_meV_per_atom": 33, "magnetic_order": "none"}, "notes_on_the_results": {"notes": ["The remaining notes are on the crystal's structure and ground state.", "The crystal's relaxation began in space group P1 with 11 atoms in the primitive cell, and ended within 0.03 Å of the higher symmetry of space group Cm."]}, "run_times": {"this_property": ["r²SCAN single point with electric field gradients (11 atoms, 300 k-points): 8 s on 16 vCPUs (AMD EPYC)."]}}